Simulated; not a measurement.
{"formula": "MnRu2", "space_group": "Cm", "property": "plasma frequency and Fermi velocity", "method": {"name": "r²SCAN", "program": "The DFT code and BoltzTraP2 26.3.1", "known_error": "In our tests on 28 metals, its plasma frequencies missed the measured ones by 13% in the median and were mostly too high, most of all in the magnets Fe and FeSn, at 1.7 and 2.6 times the measured."}, "notes": ["BoltzTraP2 interpolated the bands from 14692 irreducible k-points. The sums over the Fermi surface are at 300 K, without spin–orbit coupling, averaged over magnetic domains. The plasma frequency is Drude's, unscreened. All electrons are taken to have one mean free path λ, which isn't calculated. Correlations that make electrons heavier are left out.", "These are the figures of the magnetic order that is given, and can change much with that order.", "The remaining notes are on the crystal's structure and ground state.", "r²SCAN can give a metal moments that are too large, or that the real one lacks, and can choose the wrong order.", "r²SCAN's large moments on Mn made several metals' volumes over 5% too large in our tests."], "caution": "The crystal's structure or ground state is in some doubt; see the notes after the results.", "values": {"plasma_frequency_eV": 3.45, "rms_fermi_velocity_1e5_m_per_s": 2.95, "resistivity_times_mean_free_path_1e-16_ohm_m2": 13.4, "lowest_plasma_frequency_eV": 2.58, "highest_plasma_frequency_eV": 4.24, "resistivity_times_mean_free_path_along_best_axis_1e-16_ohm_m2": 9.36, "resistivity_times_mean_free_path_along_worst_axis_1e-16_ohm_m2": 20.7}, "structure": {"cell": {"a": 9.712, "b": 2.713, "c": 6.316, "beta": 103.68}, "sites": [["Mn", "2a", 0, 0, 0], ["Mn", "2a", 0.3235, 0, 0.6575], ["Ru", "2a", 0.0508, 0, 0.6067], ["Ru", "2a", 0.3829, 0, 0.275], ["Ru", "2a", 0.6611, 0, 0.3313], ["Ru", "2a", 0.7191, 0, 0.9438]], "relaxed_in": "r²SCAN", "starting_structure": "a calculated one from the Alexandria database"}, "ground_state": {"method": "r²SCAN", "program": "dft", "energy_above_hull_meV_per_atom": 58, "magnetic_order": "antiferromagnetic"}, "notes_on_the_results": {"notes": ["The plasma frequency is 4.24 eV along b, 3.34 at 21° from the normal to the ab plane and 2.58 at 7° from [10−1], with a root mean square of 3.45. On their own k-mesh, these sums have 0.71 states per eV and atom at the Fermi level.", "The resistivity times λ is 9.36 × 10⁻¹⁶ Ω m² along b, 14.6 at 18° from the normal to the ab plane and 20.7 at 18° from a, with a harmonic mean of 13.4.", "The remaining notes are on the crystal's structure and ground state.", "Another structure of this formula, one from Alexandria in space group Cmcm, lies 23 meV per atom below the crystal.", "In its magnetic order, a distortion strains the crystal by up to 0.2% and shifts atoms by up to 0.05 Å, which is averaged out in the structure that is given."]}, "run_times": {"this_property": ["r²SCAN single point with band energies, 54 runs (12 atoms, 594 k-points, spin-polarised): from 88 s (bands at 471 k-points) to 6.4 min (bands at 472 k-points) on 16 vCPUs, summing to 2.7 h.", "BoltzTraP2, band interpolation and Boltzmann transport, 3 runs (12 atoms, 20 bands): from 8 s (676 irreducible k-points) to 19 s (1,838 irreducible k-points) on 4 vCPUs, summing to 36 s.", "BoltzTraP2, band interpolation and Boltzmann transport, 2 runs (12 atoms, 20 bands): 59 s (5,186 irreducible k-points) and 14 min (14,692 irreducible k-points) on 32 vCPUs (Intel Xeon).", "Together these used 52 vCPU-hours."]}}